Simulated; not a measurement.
{"formula": "Cu3AsS4", "space_group": "P-43m", "property": "phonon spectrum", "method": {"name": "harmonic phonons by finite displacements in r²SCAN", "program": "The DFT code for the forces and phonopy 4.13 for the interpolation, with our own scripts for the force constants and sums", "known_error": "In our tests on crystals that r²SCAN makes metals without moments, the entropy at 298 K was typically 2% from the measured one and at worst 13% too low (13 crystals), the highest optical frequency at Γ, without any longitudinal shift, typically 4% and at worst 14% (14), and the zone's boundary wasn't tested."}, "notes": ["The force constants are from frozen waves at 4 distinct wavevectors, on a superlattice that is at least 10 Å across.", "The electrons are smeared by 0.15 eV, which weakens any anomaly that comes from the Fermi surface.", "The sums over the modes are given whether or not the crystal survives to each temperature, and leave out anharmonicity, thermal expansion and the electrons' part.", "The k-points can move a metal's low modes far: in our tests a denser mesh raised one by half in one metal, and made a large imaginary one real in another.", "An instability that the Fermi surface causes between the calculated wavevectors could be missed, as could a weak one to a uniform strain.", "The Debye temperature is that of a Debye spectrum with the same mean frequency, and can lie far from the usual one, which rests on the sound waves.", "The dispersion's lines are in the reciprocal axes of the conventional cell, and run from Γ up to the wave that doubles the primitive cell. A point with * is interpolated, which is least sure for the lowest branches, and can make a real mode imaginary.", "The remaining notes are on the crystal's structure and ground state.", "A real form can lie above another if it is made at high pressure or temperature. DFT can also misrank two forms, as r²SCAN puts rutile above anatase, and hcp Co above bcc.", "r²SCAN puts Cu's and Ag's filled d levels too high, so such a compound's gap is typically 0.6 to 1.1 eV too narrow, and can close."], "structure": {"cell": {"a": 5.259}, "sites": [["Cu", "3c", 0, 0.5, 0.5], ["As", "1a", 0, 0, 0], ["S", "4e", 0.2525, 0.2525, 0.2525]], "relaxed_in": "r²SCAN", "starting_structure": "a calculated one from the Materials Project"}, "values": {"has_imaginary_modes": false, "highest_frequency_cm-1": 331, "optical_frequencies_at_gamma_cm-1": [79, 79, 79, 95, 95, 95, 164, 164, 164, 243, 243, 243, 257, 286, 286, 286, 301, 301, 301, 325, 325], "frequencies_at_zone_boundary_cm-1": {"R": [63, 63, 68, 68, 68, 72, 72, 72, 140, 140, 140, 159, 252, 252, 260, 260, 260, 272, 272, 272, 290, 331, 331, 331], "M": [63, 73, 75, 75, 92, 93, 93, 121, 149, 155, 155, 157, 228, 248, 266, 266, 283, 284, 284, 286, 300, 304, 317, 317], "X": [68, 68, 73, 73, 92, 110, 110, 110, 130, 137, 160, 160, 227, 264, 264, 265, 270, 270, 296, 296, 296, 297, 318, 321]}, "dispersion_cm-1": {"(ζ, 0, 0)": {"ζ = 0": [0, 0, 0, 79, 79, 79, 95, 95, 95, 164, 164, 164, 243, 243, 243, 257, 286, 286, 286, 301, 301, 301, 325, 325], "ζ = 1/8*": [23, 23, 40, 79, 79, 81, 97, 97, 97, 163, 163, 163, 243, 245, 245, 253, 285, 285, 291, 300, 300, 301, 323, 325], "ζ = 1/4*": [44, 44, 76, 79, 79, 86, 102, 102, 104, 159, 162, 162, 237, 251, 251, 254, 281, 281, 298, 299, 299, 299, 319, 323], "ζ = 3/8*": [60, 60, 77, 77, 91, 104, 107, 107, 113, 150, 161, 161, 230, 259, 259, 261, 275, 275, 297, 297, 298, 299, 317, 321], "ζ = 1/2": [68, 68, 73, 73, 92, 110, 110, 110, 130, 137, 160, 160, 227, 264, 264, 265, 270, 270, 296, 296, 296, 297, 318, 321]}, "(ζ, ζ, 0)": {"ζ = 0": [0, 0, 0, 79, 79, 79, 95, 95, 95, 164, 164, 164, 243, 243, 243, 257, 286, 286, 286, 301, 301, 301, 325, 325], "ζ = 1/8*": [27, 33, 57, 80, 80, 82, 95, 98, 102, 162, 163, 163, 244, 244, 247, 253, 284, 285, 293, 299, 300, 301, 322, 323], "ζ = 1/4*": [47, 61, 80, 81, 86, 95, 97, 108, 117, 156, 159, 162, 232, 246, 257, 267, 280, 280, 290, 296, 297, 304, 319, 320], "ζ = 3/8*": [60, 75, 77, 80, 87, 93, 98, 119, 138, 152, 156, 161, 228, 248, 265, 271, 276, 282, 289, 291, 294, 304, 317, 318], "ζ = 1/2": [63, 73, 75, 75, 92, 93, 93, 121, 149, 155, 155, 157, 228, 248, 266, 266, 283, 284, 284, 286, 300, 304, 317, 317]}, "(ζ, ζ, ζ)": {"ζ = 0": [0, 0, 0, 79, 79, 79, 95, 95, 95, 164, 164, 164, 243, 243, 243, 257, 286, 286, 286, 301, 301, 301, 325, 325], "ζ = 1/8*": [34, 34, 71, 79, 82, 82, 97, 97, 107, 162, 162, 162, 242, 246, 246, 256, 283, 283, 295, 298, 299, 299, 322, 322], "ζ = 1/4*": [56, 56, 77, 83, 83, 96, 96, 106, 132, 157, 157, 157, 233, 251, 251, 275, 275, 281, 288, 289, 289, 306, 322, 322], "ζ = 3/8*": [63, 63, 72, 75, 75, 82, 82, 89, 144, 148, 148, 156, 247, 254, 254, 264, 264, 277, 277, 277, 293, 322, 328, 328], "ζ = 1/2": [63, 63, 68, 68, 68, 72, 72, 72, 140, 140, 140, 159, 252, 252, 260, 260, 260, 272, 272, 272, 290, 331, 331, 331]}}, "density_of_states": {"bin_width_cm-1": 20, "percent_of_modes": [0, 0, 2, 13, 12, 6, 2, 10, 4, 0, 0, 3, 7, 12, 15, 7, 5]}, "mean_frequency_cm-1": 193, "mean_frequency_by_element_cm-1": {"Cu": 126, "As": 177, "S": 248}, "debye_temperature_of_the_mean_frequency_K": 371, "widest_gap_cm-1": 63, "branch_groups": [{"branches": 12, "range_cm-1": [0, 164], "kinetic_energy_percent": {"Cu": 66, "S": 19, "As": 16}}, {"branches": 12, "range_cm-1": [227, 331], "kinetic_energy_percent": {"S": 81}}], "zero_point_energy_meV_per_atom": 35.9, "vibrational_free_energy_meV_per_atom": {"50 K": 35, "100 K": 32, "200 K": 14, "298 K": -14, "600 K": -141, "1000 K": -369}, "vibrational_entropy_J_per_K_mol_atoms": {"50 K": 3.5, "100 K": 10.5, "200 K": 22.8, "298 K": 31.5, "600 K": 48.2, "1000 K": 60.8}, "isochoric_heat_capacity_J_per_K_mol_atoms": {"50 K": 6.7, "100 K": 14.0, "200 K": 20.8, "298 K": 22.9, "600 K": 24.4, "1000 K": 24.7}, "isochoric_specific_heat_at_298_K_J_per_g_K": 0.465, "mean_on_site_force_constant_N_per_m": {"Cu": 76, "As": 169, "S": 128}, "rms_displacement_along_one_axis_at_298_K_Å": {"Cu": 0.118, "As": 0.086, "S": 0.097}, "rms_displacement_along_one_axis_at_0_K_Å": {"Cu": 0.052, "As": 0.041, "S": 0.052}}, "measured": ["Measured on Cu3AsS4 (enargite, Pmn21): heat capacity 198.1 J/(mol K) (natural mineral).", "Measured on Cu3AsS4 (enargite, Pmn21): heat capacity 190.4 J/(mol K) (298.15 K).", "Measured on Cu3AsS4 (phase not stated): heat capacity 201 J/(mol K) (298 K).", "Measured on Cu3AsS4 (enargite, Pmn21): standard entropy 257.6 J/(mol K), or 32.2 J/(K·mol of atoms) (298.15 K).", "Measured on Cu3AsS4 (enargite, Pmn21): standard entropy 257.6 J/(mol K) (298.15 K)."], "ground_state": {"method": "r²SCAN", "program": "dft", "energy_above_hull_meV_per_atom": 37, "magnetic_order": "none"}, "notes_on_the_results": {"notes": ["The zone's boundary is listed only where a wave doubles the cell. The softest mode there has 76% of its kinetic energy on Cu and 24% on S. Cu moves furthest.", "The remaining notes are on the crystal's structure and ground state.", "Another structure of this formula, one built by analogy with a form of Cu₃SbS₄, in space group I-42m, lies 14 meV per atom below the crystal."]}, "run_times": {"this_property": ["r²SCAN single point (8 atoms, 864 k-points): 23 s on 4 vCPUs (AMD EPYC).", "r²SCAN single point, 14 runs: from 28 s (8 atoms, 864 k-points) to 94 s (16 atoms, 432 k-points) on 16 vCPUs, summing to 11 min.", "phonopy, phonon spectrum and thermal properties from given force constants (8 atoms): 1 s on 4 vCPUs (AMD EPYC).", "phonopy, phonon density of states from given force constants (8 atoms): 1 s on 4 vCPUs (AMD EPYC).", "phonopy, phonon dispersion from given force constants (8 atoms): 1 s on 4 vCPUs (AMD EPYC).", "Together these used 3.0 vCPU-hours."]}}